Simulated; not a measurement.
{"formula": "PrOBr", "space_group": "P4/nmm", "property": "point defect", "of": {"defect": "interstitial H"}, "method": {"name": "HSE06 supercell at one k-point, with the atoms held where r²SCAN+rVV10 left them after a search in PBEsol, and corrected for its size", "program": "VASP 6.6.1, with our DFT code for the band gap and the permittivities, and pydefect 0.10.1 for the correction", "known_error": "Hydrogen's levels were 0.09 eV from measured ones on average in eight semiconductors, though in wide gaps it came out deep where a shallow state is also seen."}, "notes": ["Charges from +1 to −1 were calculated, in a supercell of 48 atoms whose images lie 11.0 Å apart. There, at one mean-value k-point, away from Γ, VASP relaxed eleven defect structures with PBEsol, and then, with r²SCAN+rVV10, the best at each charge that the defect held. A relaxation stops, often at its first step in the second functional, once it is predicted to gain under 4 meV more in the first or 8 meV in the second, and that gain is counted. One that runs out of steps may have up to 50 meV left. The size correction (after Kumagai and Oba) uses a static permittivity of 10.6 to 13.8 by axis.", "Only its likeliest places were calculated, so a lower one may have been missed. Only the nearest neighbours are listed, so longer bonds may be left out.", "The remaining notes are on the crystal's structure and ground state.", "Pr is calculated as trivalent, with its 4f electrons held in the core, so their moment and levels are left out. Its PAW file is pslibrary's, regenerated with an added f projector that was set by agreement with VASP.", "Pr's filled 4f level can really lie above the anions' bands, and narrow the gap greatly.", "The gap in r²SCAN+rVV10 is usually too narrow, unless a real 4f level lies inside it."], "caution": "Some of these results are doubtful; see the notes after them.", "structure": {"origin_choice": 2, "cell": {"a": 4.107, "c": 7.364}, "sites": [["Pr", "2c", 0.25, 0.25, 0.1613], ["O", "2a", 0.75, 0.25, 0], ["Br", "2c", 0.25, 0.25, 0.636]], "relaxed_in": "r²SCAN+rVV10", "starting_structure": "a measured one from the Crystallography Open Database"}, "values": {"host_band_gap_eV": 5.53, "stable_charges": [1, -1], "transition_levels": [{"charges": "+1/-1", "above_valence_band_eV": 3.63, "below_conduction_band_eV": 1.9}]}, "ground_state": {"method": "r²SCAN+rVV10", "program": "our DFT code", "energy_above_hull_meV_per_atom": 0, "magnetic_order_without_4f_moments": "none"}, "notes_on_the_results": {"notes": ["VASP then ran HSE06 on three of the defect's structures and on the perfect cell, with the atoms held. Those are the states that were stable in r²SCAN or might become so, and the hybrid hasn't tested any other charge. The valence-band top is the perfect cell's highest level, moved by r²SCAN's step from its k-point to the true top, and the gap of 5.5 eV is HSE06's by our DFT code. The 4f electrons of Pr are held in the core, so any band edge, level or trapping that they would bring is left out.", "As the Fermi level rises through the gap, the defect's charge goes from +1 to −1. (+1/−1) lies 3.63 eV above the valence-band top and 1.90 eV below the conduction-band bottom. It takes more than one electron at once (negative U), and there the charge 0 lies 0.77 eV higher.", "Counting from the valence-band top, the study from r²SCAN+rVV10's energies, in the same gap, has (+1/−1) at 3.66 eV.", "At a charge of +1, it has 1 O at 0.99 Å. At a charge of −1, it has 2 Pr at 2.17 Å, 1 O at 2.45 Å and 2 Br at 2.50 to 2.55 Å.", "HSE06 often makes so wide a gap too narrow, by a few tenths of an eV or, in the widest, by over 2 eV, so levels may lie further from one edge or both than is given, and one just inside the true gap may be missed."]}, "run_times": {"this_property": ["Our DFT code, r²SCAN single point, 2 runs (6 atoms): 6 s (64 k-points) and 9 s (294 k-points) on 4 vCPUs (AMD EPYC).", "Our DFT code, r²SCAN single point with band energies, 3 runs (6 atoms): from 5 s (144 k-points, bands at 4 k-points) to 8 s (64 k-points, bands at 66 k-points) on 4 vCPUs (AMD EPYC), summing to 20 s.", "Our DFT code, HSE06 single point with band energies (6 atoms, 75 k-points, bands at 3 k-points): 34 s on 16 vCPUs (AMD EPYC).", "Our DFT code, r²SCAN DFPT Γ-point phonons, permittivity and Born charges with their ground state (6 atoms, 64 k-points, 64-point k-mesh for the field's response in a reduced basis, 288-point k-mesh for the sum of the electric susceptibility): 91 s on 4 vCPUs (AMD EPYC).", "pydefect, finite-size charge corrections, 13 runs: 2 to 4 s each on 4 vCPUs (AMD EPYC), summing to 31 s.", "Its runs, timed or not, include those on the perfect crystal, and the semilocal search for the defect's structures."]}}